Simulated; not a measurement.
{"formula": "BiB3O6", "space_group": "C2", "property": "a first look at the mean thermal expansion and, from orthorhombic up, each axis's", "method": {"name": "quasi-harmonic phonons in a learned potential, starting from the crystal as relaxed in r²SCAN", "program": "the learned potential PET-MAD", "settings": {"potential": "PET-MAD"}, "run_in": "PET-MAD", "by_quantity": ["bulk modulus: PET-MAD, Reuss's bound at 300 K, on a structure that the potential relaxed and DFT didn't", "Grüneisen parameter: PET-MAD, quasi-harmonic to first order, on a structure that the potential relaxed and DFT didn't, at 300 K", "heat capacity: PET-MAD, quasi-harmonic to first order, at constant pressure, on a structure that the potential relaxed and DFT didn't, at 300 K", "linear thermal expansion: PET-MAD, quasi-harmonic to first order, on a structure that the potential relaxed and DFT didn't, at 300 K; a mean over directions", "mean linear thermal expansion: PET-MAD, quasi-harmonic to first order, on a structure that the potential relaxed and DFT didn't; a mean over directions"], "in_general": "The potential, not DFT, relaxes the crystal, whose phonons are calculated with it pulled and pushed. Grüneisen's relation gives the expansion, at the volume of 0 K. A potential's phonons can change erratically with strain. Which axis expands most is often wrong. The potential gives the forces and stresses. Our own scripts relax the crystal and take its compliance and force constants by finite differences, phonopy interpolates those, and the scripts sum over the modes.", "caveats": ["This first-order formula was chosen here over the full quasi-harmonic one because it matched measured expansions better, and this crystal may have been among those compared."]}, "values": {"mean_linear_thermal_expansion_at_300_K_by_a_learned_potential_in_10⁻⁶/K": 3.1, "mean_linear_thermal_expansion_from_300_to_1000_K_by_a_learned_potential_in_10⁻⁶/K": 4.6, "mean_Grüneisen_parameter_at_300_K_by_a_learned_potential": 0.15, "thermal_pressure_coefficient_at_300_K_by_a_learned_potential_in_MPa/K": 0.32, "Reuss_bulk_modulus_at_300_K_by_a_learned_potential_in_GPa": "34.8 (and 34.6 at 0 K without vibrations)", "heat_capacity_at_constant_pressure_at_300_K_by_a_learned_potential_in_J/(K·mol_of_atoms)": 14.4, "thermal_expansion_along_a_at_300_K_by_a_learned_potential_in_10⁻⁶/K": null, "thermal_expansion_along_b_at_300_K_by_a_learned_potential_in_10⁻⁶/K": null, "thermal_expansion_along_c_at_300_K_by_a_learned_potential_in_10⁻⁶/K": null}, "structure": {"cell": {"a": 7.09, "b": 5.077, "c": 6.545, "beta": 105.25}, "sites": [["Bi", "2a", 0, 0, 0], ["B", "2b", 0, 0.7144, 0.5], ["B", "4c", 0.2485, 0.5585, 0.3052], ["O", "4c", 0.0927, 0.8894, 0.6829], ["O", "4c", 0.1477, 0.5486, 0.4519], ["O", "4c", 0.2084, 0.7034, 0.1227]], "relaxed_in": "r²SCAN", "starting_structure": "a measured one from the Crystallography Open Database"}, "notes_on_the_results": {"notes": ["Thermal expansion, quasi-harmonic to first order, in the learned potential PET-MAD, which learned r²SCAN. The potential itself relaxed the crystal, to 11.36 Å³ per atom, and every value here is for that structure, which DFT didn't relax. The phonons are on a dense mesh, with the crystal pulled and pushed a little. This tool gives the axes only where the symmetry is clearly orthorhombic or higher. It leaves out electrons, spins, defects, melting and other changes of phase, and any anharmonicity beyond the modes' shift with strain.", "At 300 K the mean linear coefficient is 3.1 × 10⁻⁶/K. The mean coefficient is 0.7 at 100 K, 2.1 at 200 K, 3.8 at 400 K, 4.3 at 500 K, 4.9 at 700 K, 5.3 at 1000 K and 5.5 at 1300 K, and averages 4.6 from 300 to 1000 K. The modes and the stiffness are kept as at 0 K, so a real crystal's coefficient usually rises further when hot.", "At 300 K the coefficient is the mean Grüneisen parameter, 0.15, times the heat capacity, 2.09 J/(K cm³), over three times the bulk modulus, 34.8 GPa by Reuss's bound, all at the volume that zero-point motion gives at 0 K. The first two multiply to the thermal pressure coefficient, by which the pressure rises at fixed volume: 0.32 MPa/K.", "The lowest third of the modes, at 155 cm⁻¹ on average and with 62% of their kinetic energy on O, have a Grüneisen parameter of 0.14, and add 1.5 × 10⁻⁶/K to the mean coefficient. For the middle third (528 cm⁻¹, 71% on O) those are 0.15 and 1.1, and for the highest (1081 cm⁻¹, 52% on B) 0.24 and 0.5.", "Modes with a negative Grüneisen parameter, which stiffen as the crystal swells, take 2.7 × 10⁻⁶/K from the mean coefficient, which is 47% of what the rest adds. They lie at 102 cm⁻¹ on average, with 46% of their kinetic energy on O.", "Zero-point motion changes the static crystal's volume by +0.82%, and warming to 300 K by a further +0.12%. That takes the bulk modulus from the static crystal's 34.6 GPa to 34.8. The heat capacity at 300 K is 14.4 J/(K·mol of atoms) at constant volume, and 14.4 at constant pressure."]}, "run_times": {"this_calculation": ["The learned potential PET-MAD, relaxation (10 atoms): 15 s on 4 vCPUs (AMD EPYC).", "The learned potential PET-MAD, relaxation, and quasi-harmonic phonons in supercells (10-atom unit cell): 2.3 min on 4 vCPUs (AMD EPYC).", "Together these used 10 vCPU-minutes."]}}